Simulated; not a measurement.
{"formula": "Sc3Zn3Al", "space_group": "Imm2", "property": "orbital make-up of the electronic states", "method": {"name": "r²SCAN, with Löwdin's projections of the states", "program": "our DFT code", "known_error": "In our tests on 61 crystals, our DFT code and VASP agreed within 0.05 eV on a centre and 1 point on a share nine times in ten, but another choice of orbitals often changes a share by 10 to 60% of itself, and typically moves a centre by 0.1 eV, or by 0.3 for an early metal's d and 0.7 for a metal's p."}, "notes": ["Our DFT code projects the states on free atoms' orbitals, made orthogonal by Löwdin's method, and our own script averages over energy, so counts and shares are approximate.", "A shell's centre is the mean energy of the middle 80% of its filled states, over all its element's atoms, and its marks are the means around their 10% and 90% points. Its count includes its share of the bonds, so a formally empty shell has one too.", "In our tests against measurement (in arXiv:1505.05245 and arXiv:2007.11150), r²SCAN put the d states of Zn and Cd 1.6 to 3.2 eV too high.", "Energies are from the Fermi level, and states are counted down to −17 eV. A shell may have gaps between its marks, so its centre is a mean and needn't be a level. Weight in a distant band can pull a mark far out, and the centre too.", "Densities of states are of both spins, and are converged to about 5%, except beside narrow peaks and in dips. Those at the Fermi level are averaged over about 0.1 eV, so beside a steep edge they take in its tail.", "The rest of the states lies in shells that aren't named, such as most elements' outer s, or in no orbital, as between the atoms. Most metals' empty p shells aren't projected on, so their neighbours' counts and shares take in part of that weight.", "The d shell of Sc is wide enough to take in part of the neighbours' states, so its weight in the filled states and at the Fermi level can be too high."], "caution": "The crystal's structure or ground state is in some doubt; see the notes after the results.", "structure": {"cell": {"a": 3.289, "b": 4.287, "c": 18.419}, "sites": [["Sc", "2a", 0, 0, 0], ["Sc", "2a", 0, 0, 0.3952], ["Sc", "2b", 0, 0.5, 0.1931], ["Zn", "2a", 0, 0, 0.5539], ["Zn", "2a", 0, 0, 0.8384], ["Zn", "2b", 0, 0.5, 0.6272], ["Al", "2b", 0, 0.5, 0.7632]], "relaxed_in": "r²SCAN", "starting_structure": "a calculated one from the Alexandria database"}, "values": {"filled_shells": {"Sc 3d": {"electrons_per_atom": 2.0, "centre_eV": -1.4, "lower_mark_eV": -4.6, "upper_mark_eV": -0.2}, "Zn 3d": {"electrons_per_atom": 9.9, "centre_eV": -7.29, "lower_mark_eV": -7.6, "upper_mark_eV": -6.9}, "Al 3p": {"electrons_per_atom": 3.0, "centre_eV": -2.55, "lower_mark_eV": -6.2, "upper_mark_eV": -0.7}}, "states_at_the_fermi_level_per_eV_per_atom": 0.61, "mean_states_per_eV_per_atom_in_ranges_from_the_fermi_level": {"−1.5 to 0 eV": 0.68, "−0.3 to 0 eV": 0.64, "0 to 0.3 eV": 0.71, "0 to 1.5 eV": 0.66}, "shares_at_the_fermi_level_percent": {"Sc 3d": 72, "Al 3p": 7, "Zn 3d": 1, "the rest": 20}, "states_at_the_fermi_level_per_eV_per_atom_of_its_element": {"Sc 3d": 1.04, "Zn 3d": 0.015, "Al 3p": 0.29}}, "ground_state": {"method": "r²SCAN", "program": "our DFT code", "energy_above_hull_meV_per_atom": 50, "magnetic_order": "ferromagnetic", "kind_of_order_is_decided_in_this_method": false}, "notes_on_the_results": {"notes": ["Within 1.5 eV of the Fermi level the density of states, per eV and atom and averaged over about 0.1 eV, is highest (0.87) at +0.70 eV. Within 1.5 eV of the Fermi level it is lowest (0.46) at +1.30 eV.", "The remaining notes are on the crystal's structure and ground state.", "The magnetic order is undecided, since the lowest states are too close to rank with confidence. DFT often gives a metal weak moments that the real one lacks, so this one's may not be real."]}, "run_times": {"this_property": ["Our DFT code, r²SCAN single point with density of states (7 atoms, 11×11×11 k-mesh, 20×20×20 k-mesh for the density of states, spin-polarised): 2.4 min on 16 vCPUs (AMD EPYC)."]}}